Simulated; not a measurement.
{"formula": "Cu2AlCrO4", "space_group": "P-3m1", "property": "Bader charges", "method": {"name": "r²SCAN+U (U = 1 eV on Cr), with Bader's analysis of the density", "program": "our DFT code", "known_error": "In our tests on over 100 crystals, our DFT code's and VASP's mean charges of an element differed by 0.01 e in the median, and by about 0.3 e at most, in perchlorates, where our DFT code's match a calculation with all the electrons."}, "notes": ["Sites are numbered by element in the order of the structure's list, and are given only where an element's atoms differ by 0.05 e or more.", "A Bader charge is not an oxidation state: in a salt it's usually smaller, and in an alloy it also counts how the atoms share the space.", "Our own script averages the atoms' charges, and gives any maximum of the density on a bond between two like atoms of a non-metal or metalloid to those atoms.", "The remaining notes are on the crystal's structure and ground state.", "r²SCAN binds monovalent Cu in oxides too weakly against divalent Cu and the metal, by about 0.1 eV for each Cu atom in our test against measurement. So it makes Cu₂O unstable against CuO and Cu, though the real one is stable.", "In our tests on oxides, the gap in r²SCAN with a U missed measured ones by 0.5 eV on average, and was about as often too wide as too narrow.", "r²SCAN+U can choose the wrong magnetic order, or give one to a crystal that really has none."], "caution": "The crystal's structure or ground state is in some doubt; see the notes after the results.", "values": {"mean_charges_e": {"Cu": 0.58, "Al": 2.58, "Cr": 1.84, "O": -1.4}, "charges_of_unlike_sites_e": {"O1": -1.58, "O2": -1.22}, "mean_basin_volumes_Å3": {"Cu": 13.6, "Al": 3.3, "Cr": 7.4, "O": 11.3}}, "structure": {"cell": {"a": 2.9, "c": 11.388}, "sites": [["Cu", "2d", "1/3", "2/3", 0.2467], ["Al", "1a", 0, 0, 0], ["Cr", "1b", 0, 0, 0.5], ["O", "2d", "1/3", "2/3", 0.0833], ["O", "2d", "1/3", "2/3", 0.4082]], "relaxed_in": "r²SCAN+U (U = 1 eV on Cr)", "starting_structure": "a calculated one from the Open Quantum Materials Database"}, "ground_state": {"method": "r²SCAN+U", "program": "our DFT code", "energy_above_hull_meV_per_atom": 9, "magnetic_order": "antiferromagnetic"}, "notes_on_the_results": {"notes": ["The remaining notes are on the crystal's structure and ground state.", "A non-collinear magnetic order, of which none was calculated, is likely to be lower.", "In its magnetic order, a distortion strains the crystal by up to 0.2% and shifts atoms by up to 0.02 Å, which is averaged out in the structure that is given."]}, "run_times": {"this_property": ["Our DFT code, r²SCAN+U single point with Bader charges (32 atoms, 192 k-points, spin-polarised): 94 s on 16 vCPUs (AMD EPYC)."]}}